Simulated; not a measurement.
{"formula": "Pd12CuAu3", "space_group": "P4/mmm", "property": "orbital make-up of the electronic states", "method": {"name": "r²SCAN, with Löwdin's projections of the states", "program": "our DFT code", "known_error": "In our tests on 61 crystals, our DFT code and VASP agreed within 0.05 eV on a centre and 1 point on a share nine times in ten, but another choice of orbitals often changes a share by 10 to 60% of itself, and typically moves a centre by 0.1 eV, or by 0.3 for an early metal's d and 0.7 for a metal's p."}, "notes": ["Our DFT code projects the states on free atoms' orbitals, made orthogonal by Löwdin's method, and our own script averages over energy, so counts and shares are approximate.", "A shell's centre is the mean energy of the middle 80% of its filled states, over all its element's atoms, and its marks are the means around their 10% and 90% points. Its count includes its share of the bonds, so a formally empty shell has one too.", "Energies are from the Fermi level, and states are counted down to −12 eV. A shell may have gaps between its marks, so its centre is a mean and needn't be a level. Weight in a distant band can pull a mark far out, and the centre too.", "Densities of states are of both spins, and are converged to about 5%, except beside narrow peaks and in dips. Those at the Fermi level are averaged over about 0.1 eV, so beside a steep edge they take in its tail.", "The rest of the states lies in shells that aren't named, such as most elements' outer s, or in no orbital, as between the atoms. Most metals' empty p shells aren't projected on, so their neighbours' counts and shares take in part of that weight.", "These states are calculated without spin–orbit coupling, which would split Au 5d."], "caution": "The crystal's structure or ground state is in some doubt; see the notes after the results.", "values": {"filled_shells": {"Pd 4d": {"electrons_per_atom": 9.3, "centre_eV": -2.35, "lower_mark_eV": -4.7, "upper_mark_eV": -0.5}, "Cu 3d": {"electrons_per_atom": 9.8, "centre_eV": -1.89, "lower_mark_eV": -3.5, "upper_mark_eV": -0.6}, "Au 5d": {"electrons_per_atom": 9.7, "centre_eV": -3.96, "lower_mark_eV": -5.3, "upper_mark_eV": -1.1}}, "states_at_the_fermi_level_per_eV_per_atom": 1.07, "mean_states_per_eV_per_atom_in_ranges_from_the_fermi_level": {"−1.5 to 0 eV": 1.92, "−0.3 to 0 eV": 1.48, "0 to 0.3 eV": 0.79, "0 to 1.5 eV": 0.37}, "shares_at_the_fermi_level_percent": {"Pd 4d": 89, "Au 5d": 3, "Cu 3d": 1, "the rest": 7}, "states_at_the_fermi_level_per_eV_per_atom_of_its_element": {"Pd 4d": 1.27, "Cu 3d": 0.15, "Au 5d": 0.17}}, "structure": {"cell": {"a": 3.937, "c": 15.696}, "sites": [["Pd", "1a", 0, 0, 0], ["Pd", "1b", 0, 0, 0.5], ["Pd", "2g", 0, 0, 0.2445], ["Pd", "4i", 0, 0.5, 0.1171], ["Pd", "4i", 0, 0.5, 0.3724], ["Cu", "1c", 0.5, 0.5, 0], ["Au", "1d", 0.5, 0.5, 0.5], ["Au", "2h", 0.5, 0.5, 0.245]], "relaxed_in": "r²SCAN", "starting_structure": "a calculated one from the Alexandria database"}, "ground_state": {"method": "r²SCAN", "program": "our DFT code", "energy_above_hull_meV_per_atom": 1, "magnetic_order": "ferromagnetic", "kind_of_order_is_decided_in_this_method": false}, "notes_on_the_results": {"notes": ["Within 1.5 eV of the Fermi level the density of states, per eV and atom and averaged over about 0.1 eV, is highest (2.43) at −0.50 eV. Within 1.5 eV of the Fermi level it is lowest (0.21) at +0.90 eV.", "The remaining notes are on the crystal's structure and ground state.", "The magnetic order is undecided, since the lowest states are too close to rank with confidence. DFT often gives a metal weak moments that the real one lacks, so this one's may not be real."]}, "run_times": {"this_property": ["Our DFT code, r²SCAN single point with density of states, 4 runs (16 atoms, 1,445-point k-mesh for the density of states, spin-polarised): from 2.5 min (243 k-points) to 6.0 min (784 k-points) on 16 vCPUs (Intel Xeon), summing to 17 min."]}}